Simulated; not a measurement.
{"formula": "Tl2BiAuCl6", "space_group": "P1", "property": "orbital make-up of the electronic states", "method": {"name": "r²SCAN+rVV10, with Löwdin's projections of the states", "program": "our DFT code", "known_error": "In our tests on 61 crystals, our DFT code and VASP agreed within 0.05 eV on a centre and 1 point on a share nine times in ten, but another choice of orbitals often changes a share by 10 to 60% of itself, and typically moves a centre by 0.1 eV, or by 0.3 for an early metal's d and 0.7 for a metal's p."}, "notes": ["Our DFT code projects the states on free atoms' orbitals, made orthogonal by Löwdin's method, and our own script averages over energy, so counts and shares are approximate.", "A shell's centre is the mean energy of the middle 80% of its filled states, over all its element's atoms, and its marks are the means around their 10% and 90% points. Its count includes its share of the bonds, so a formally empty shell has one too.", "Energies are from the valence-band top, and states are counted down to −12 eV, or −17 for Tl 6s, Tl 6p, Bi 6s, Bi 6p and Cl 3p. A shell may have gaps between its marks, so its centre is a mean and needn't be a level. Weight in a distant band can pull a mark far out, and the centre too.", "The shares of the highest filled and the lowest empty state are means over any states that are degenerate with them. Those within 0.3 eV can differ, since a flatter band nearby can outweigh that state.", "The rest of the states lies in shells that aren't named, such as most elements' outer s, or in no orbital, as between the atoms. Most metals' empty p shells aren't projected on, so their neighbours' counts and shares take in part of that weight.", "These states are calculated without spin–orbit coupling, which would split Au 5d, Bi 6p and Tl 6p.", "The remaining notes are on the crystal's structure and ground state.", "Without spin–orbit coupling, the gap in r²SCAN+rVV10 of a compound of Pb, Bi or Po can be far wider than the real one, as it is in PbTe and Bi₂Te₃.", "With spin–orbit coupling a gap in r²SCAN+rVV10 is usually too narrow, so it needn't be nearer the real one than the gap without."], "caution": "The crystal's structure or ground state is in some doubt; see the notes after the results.", "values": {"filled_shells": {"Tl 6s": {"electrons_per_atom": 2.0, "centre_eV": -3.63, "lower_mark_eV": -4.9, "upper_mark_eV": -0.8}, "Tl 6p": {"electrons_per_atom": 0.8, "centre_eV": null, "lower_mark_eV": null, "upper_mark_eV": -1.3}, "Bi 6s": {"electrons_per_atom": 2.0, "centre_eV": -9.33, "lower_mark_eV": -13.6, "upper_mark_eV": -1.4}, "Bi 6p": {"electrons_per_atom": 1.8, "centre_eV": null, "lower_mark_eV": null, "upper_mark_eV": -2.5}, "Au 5d": {"electrons_per_atom": 9.6, "centre_eV": -2.41, "lower_mark_eV": -4.6, "upper_mark_eV": -0.9}, "Cl 3p": {"electrons_per_atom": 5.4, "centre_eV": -2.44, "lower_mark_eV": -4.6, "upper_mark_eV": -1.0}}, "shares_within_0.3_eV_of_the_valence_band_top_percent": {"Cl 3p": 52, "Au 5d": 21, "Tl 6s": 12, "Bi 6s": 5, "Tl 6p": 2, "the rest": 8}, "shares_within_0.3_eV_of_the_conduction_band_bottom_percent": {"Tl 6p": 46, "Cl 3p": 17, "Au 5d": 8, "Bi 6p": 3, "Tl 6s": 1, "Bi 6s": 1, "the rest": 24}, "shares_of_the_highest_filled_state_percent": {"Cl 3p": 52, "Au 5d": 22, "Tl 6s": 13, "Bi 6s": 4, "Tl 6p": 1, "the rest": 9}, "shares_of_the_lowest_empty_state_percent": {"Tl 6p": 51, "Cl 3p": 15, "Au 5d": 8, "Bi 6p": 1, "Bi 6s": 1, "the rest": 24}}, "structure": {"cell": {"a": 7.397, "b": 7.154, "c": 7.518, "alpha": 84.6, "beta": 119.62, "gamma": 120.92}, "sites": [["Tl", "1a", 0, 0, 0], ["Tl", "1a", 0.0989, 0.5302, 0.5975], ["Bi", "1a", 0.5791, 0.7577, 0.3284], ["Au", "1a", 0.3461, 0.2494, 0.8065], ["Cl", "1a", 0.1017, 1.0299, 0.4764], ["Cl", "1a", 0.1078, 0.4886, 0.1589], ["Cl", "1a", 0.5261, 0.927, -0.0195], ["Cl", "1a", 0.6139, 0.4533, 0.1449], ["Cl", "1a", 0.6289, 0.056, 0.5515], ["Cl", "1a", 0.7162, 0.5787, 0.6647]], "relaxed_in": "r²SCAN+rVV10", "starting_structure": "a calculated one from the Alexandria database"}, "ground_state": {"method": "r²SCAN+rVV10", "program": "our DFT code", "energy_above_hull_meV_per_atom": 64, "magnetic_order": "none"}, "notes_on_the_results": {"notes": ["Part of Tl 6p lies far down, among the s bands, which pull its lower mark down to −15.0 eV, and can pull its centre too, which comes out at −4.63 eV, so neither is given as a value.", "Part of Bi 6p lies far down, among the s bands, which pull its lower mark down to −14.7 eV, and can pull its centre too, which comes out at −5.13 eV, so neither is given as a value.", "The remaining notes are on the crystal's structure and ground state.", "The crystal's relaxation moved far from the starting structure."]}, "run_times": {"this_property": ["Our DFT code, r²SCAN+rVV10 single point with density of states (10 atoms, 100 k-points, 900-point k-mesh for the density of states): 2.7 min on 16 vCPUs (Intel Xeon)."]}}